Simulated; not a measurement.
{"formula": "LaRhS3", "space_group": "Pnma", "property": "orbital make-up of the electronic states", "method": {"name": "r²SCAN, with Löwdin's projections of the states", "program": "our DFT code", "known_error": "In our tests on 61 crystals, our DFT code and VASP agreed within 0.05 eV on a centre and 1 point on a share nine times in ten, but another choice of orbitals often changes a share by 10 to 60% of itself, and typically moves a centre by 0.1 eV, or by 0.3 for an early metal's d and 0.7 for a metal's p."}, "notes": ["Our DFT code projects the states on free atoms' orbitals, made orthogonal by Löwdin's method, and our own script averages over energy, so counts and shares are approximate.", "A shell's centre is the mean energy of the middle 80% of its filled states, over all its element's atoms, and its marks are the means around their 10% and 90% points. Its count includes its share of the bonds, so a formally empty shell has one too.", "Energies are from the valence-band top, and states are counted down to −12 eV, or −17 for La 5d and S 3p. A shell may have gaps between its marks, so its centre is a mean and needn't be a level. Weight in a distant band can pull a mark far out, and the centre too.", "The shares of the highest filled and the lowest empty state are means over any states that are degenerate with them. Those within 0.3 eV can differ, since a flatter band nearby can outweigh that state.", "The rest of the states lies in shells that aren't named, such as most elements' outer s, or in no orbital, as between the atoms. Most metals' empty p shells aren't projected on, so their neighbours' counts and shares take in part of that weight.", "The d shell of La is wide enough to take in part of the neighbours' states, so its weight in the filled states can be too high.", "The f shell of La is empty in the free atom, so its count is mixed in from other states, and its weight in the filled states depends much on the projection.", "r²SCAN puts the empty f levels of La too low, so their share of the lowest empty states can be too high."], "values": {"filled_shells": {"La 5d": {"electrons_per_atom": 1.8, "centre_eV": null, "lower_mark_eV": null, "upper_mark_eV": -1.5}, "La 4f": {"electrons_per_atom": 0.2, "centre_eV": -2.17, "lower_mark_eV": -4.2, "upper_mark_eV": -0.8}, "Rh 4d": {"electrons_per_atom": 7.8, "centre_eV": -2.71, "lower_mark_eV": -5.2, "upper_mark_eV": -0.8}, "S 3p": {"electrons_per_atom": 4.5, "centre_eV": -3.33, "lower_mark_eV": -5.5, "upper_mark_eV": -1.0}}, "shares_within_0.3_eV_of_the_valence_band_top_percent": {"S 3p": 67, "Rh 4d": 26, "La 5d": 2, "La 4f": 1, "the rest": 4}, "shares_within_0.3_eV_of_the_conduction_band_bottom_percent": {"Rh 4d": 40, "S 3p": 29, "La 5d": 18, "La 4f": 5, "the rest": 10}, "shares_of_the_highest_filled_state_percent": {"S 3p": 75, "Rh 4d": 19, "La 4f": 2, "La 5d": 1, "the rest": 4}, "shares_of_the_lowest_empty_state_percent": {"Rh 4d": 44, "S 3p": 26, "La 5d": 17, "La 4f": 3, "the rest": 10}}, "structure": {"cell": {"a": 7.827, "b": 3.829, "c": 13.073}, "sites": [["La", "4c", 0.0987, 0.25, 0.1708], ["Rh", "4c", 0.3307, 0.25, 0.9498], ["S", "4c", -0.002, 0.25, 0.4006], ["S", "4c", 0.1849, 0.25, 0.7879], ["S", "4c", 0.3395, 0.25, 0.5013]], "relaxed_in": "r²SCAN", "starting_structure": "a calculated one from the Alexandria database"}, "ground_state": {"method": "r²SCAN", "program": "our DFT code", "energy_above_hull_meV_per_atom": 8, "magnetic_order": "none"}, "notes_on_the_results": {"notes": ["Part of La 5d lies far down, among the s bands, which pull its lower mark down to −12.8 eV, and can pull its centre too, which comes out at −4.44 eV, so neither is given as a value.", "The remaining notes are on the crystal's structure and ground state.", "At its size, the gap in r²SCAN is typically 20 to 40% too narrow, by our tests, and can be under half the real one."]}, "run_times": {"this_property": ["Our DFT code, r²SCAN single point with density of states (20 atoms, 96 k-points, 525-point k-mesh for the density of states): 38 s on 16 vCPUs (AMD EPYC)."]}}